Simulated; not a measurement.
{"formula": "CsOsRhP2", "space_group": "I-4m2", "property": "band gap", "method": {"name": "HSE06, without phonons or spin–orbit coupling, but for the values that name the coupling", "program": "dft", "known_error": "In our tests HSE06 closed several narrow gaps, of up to 0.3 eV, and an optical one of 0.75 eV. A zero can also be false where the real crystal has a lower symmetry."}, "values": {"band_gap_eV": 0.0, "band_gap_with_spin_orbit_eV": 0.0}, "structure": {"cell": {"a": 3.97, "c": 14.421}, "sites": [["Cs", "2a", 0, 0, 0], ["Os", "2c", 0, 0.5, 0.25], ["Rh", "2d", 0, 0.5, 0.75], ["P", "4e", 0, 0, 0.334]], "relaxed_in": "r²SCAN", "starting_structure": "a calculated one from the Open Quantum Materials Database"}, "ground_state": {"method": "r²SCAN", "program": "dft", "energy_above_hull_meV_per_atom": 0, "band_gap_eV": 0.0, "band_gap_with_spin_orbit_eV": 0.0, "magnetic_order": "none"}, "notes_on_the_results": {"notes": ["When HSE06 is made self-consistent with spin–orbit coupling, there is still no gap."]}, "run_times": {"this_property": ["HSE06 single point with band energies (5 atoms, 147 k-points, bands at 3 k-points): 27 s on 16 vCPUs (Intel Xeon).", "r²SCAN+SOC single point with band energies (5 atoms, 243 k-points, with a search for the band edges over many further k-points): 19 s on 16 vCPUs (Intel Xeon).", "HSE06+SOC single point with band energies (5 atoms, 147 k-points, bands at 3 k-points): 2.5 min on 16 vCPUs (Intel Xeon).", "Together these used 51 vCPU-minutes."]}}